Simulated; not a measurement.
{"subject": "3C-SiC with Bi on 6.25% of the Si sites (3.0×10²¹ cm⁻³)", "series": ["Dopants on 6.25% of the Si sites of 3C-SiC (3.0×10²¹ cm⁻³)", "Bi on Si in 3C-SiC"], "host": {"name": "3C-SiC", "space_group": "F-43m", "conventional_vectors_ang": {"a": [4.357, 0.0, 0.0], "b": [0.0, 0.0, 4.357], "c": [0.0, -4.357, 0.0]}, "about": "Its lattice was relaxed beforehand in our DFT code, with r²SCAN.", "conduction_edge_at": "X", "valence_edge_at": "Γ"}, "cell": {"about": "One neutral dopant in a periodic cell with the undoped lattice, so the dopants form an ordered array, all of them substitutional, with no pairs, clusters or compensating defects. It doesn't show whether so much can be dissolved, or how much of it would be active in a real sample. In particular, one neutral dopant can't form a negative DX centre by taking another's electron.", "formula": "Si15C16Bi", "nearest_dopants_apart_ang": 7.5, "vectors_ang": [[-4.357, 4.357, 4.357], [4.357, -4.357, 4.357], [4.357, 4.357, -4.357]]}, "structure": {"method": "r²SCAN in VASP 6.6.1 (our patched build), on a k-mesh of 4×4×4, shifted off Γ, with our own optimiser. PBEsol first relaxed 6 starts with no symmetry in a cell of 64 atoms: the dopant on its site, with its neighbours moved out or in, with a bond broken in either of two ways, and shaken. r²SCAN then relaxed the lowest few there, each with the symmetry that it nearly had, and the best once more with no symmetry and a bond stretched. The lowest, and up to three others that might be lower at this concentration, were then relaxed in this cell. A form with less symmetry is taken only if it's lower by about 0.03 eV. In r²SCAN, a dopant whose valence differs from the replaced atom's began with a moment, and unless one is given lost it, or was lower without it. A hybrid's own relaxation, which wasn't run, might trap a carrier that this leaves free.", "site": "Si site, beside 4 C", "point_group": "-43m", "keeps_the_site's_symmetry": true, "dopant's_move_ang": 0.0, "bonds_ang": ["C 2.137", "C 2.137", "C 2.137", "C 2.137"], "the_replaced_atom's_bonds_ang": ["C 1.887", "C 1.887", "C 1.887", "C 1.887"], "atoms_near_the_dopant_ang": ["Bi 0.000 0.000 0.000", "C 1.234 -1.234 -1.234", "C -1.234 -1.234 1.234", "C -1.234 1.234 -1.234", "C 1.234 1.234 1.234", "Si -0.002 -2.222 2.222", "Si -0.002 2.222 -2.222", "Si -2.222 -0.002 2.222", "Si 2.222 2.222 0.002", "Si 2.222 0.002 2.222", "Si -2.222 2.222 -0.002", "Si 0.002 2.222 2.222", "Si 0.002 -2.222 -2.222", "Si 2.222 -0.002 -2.222", "Si 2.222 -2.222 -0.002", "Si -2.222 0.002 -2.222", "Si -2.222 -2.222 0.002", "C 1.068 -3.260 1.068", "C -3.260 -1.068 -1.068", "C 1.068 1.068 -3.260", "C 3.260 1.068 -1.068", "C 3.260 -1.068 1.068", "C 1.068 3.260 -1.068", "C 1.068 -1.068 3.260", "C -3.260 1.068 1.068", "C -1.068 3.260 1.068", "C -1.068 1.068 3.260", "C -1.068 -1.068 -3.260", "C -1.068 -3.260 -1.068"]}, "lattice_strain": {"method": "r²SCAN in VASP 6.6.1 (our patched build): the doped cell's stress, less the undoped cell's and corrected for the plane waves' cutoff and the forces left on its atoms, over the host's stiffness. This is the strain that would free the cell, to first order, averaged over the dopant's orientations. It includes the free carriers' own effect. The bands below are at the undoped lattice, and the gap's further change is the undoped host's under this strain, in r²SCAN.", "known_error": "Against measured lattices, for 17 dopants in Si, Ge, diamond, GaAs, GaSb and two oxides, the median error in the strain over the dopants' density was 0.25 Å³, or 9%, with every sign right, which passed our check. In those oxides, Nb's in SrTiO₃ was 1% too large, and Sn's in In₂O₃ 37% too small. It has no layered host.", "mean_linear_strain_percent": 1.265, "linear_strain_over_the_dopants'_density_ang3": 4.18, "gap's_further_change_eV": 0.025}, "bands": {"method": "Each method is a self-consistent run in VASP 6.6.1 (our patched build) on the structure above, with a Gaussian smearing of 0.08 eV and no spin–orbit coupling. Our own script unfolds its orbitals by projecting them on the host's Bloch states. A doped cell's band edge is where most of the weight of the host's edge state has gone, so the dopant's own states may lie in the gap beyond it. Where the dopant splits degenerate states, an edge or valley is the mean of those that fold onto one k-point of the cell. Changes are from the same cell with no dopant, and an edge's own shift is against the mean potential at the cores of the host's atoms beyond the dopant's neighbours. A share on an atom is that of the weight within all the atoms' spheres. Carriers count as free where over half of their orbital (or 35%, if that gives a whole number of them) lies on the host's few states nearest the edge, or nearly all on its nearest dozen, and the edge itself holds some. Two filled orbitals that share one such state evenly count as one. The plane waves reach 430 eV, with the PAW files Bi_d_GW, C_GW and Si_GW. The undoped host's Fermi surface for that many carriers comes from fine k-meshes of its primitive cell, in the same method, at 0 K, and gives the rigid bands' values. The unfolded band's shift and slope at 2 pairs of k-points then give the values with the dopant, and those with the same carriers in a uniform background in its place. Those points lie away from the array's Bragg planes, on HSE06's surface for the nearest of 0.5, 1, 2 or 3 carriers in the cell. An ordered array also slows an orbital just by mixing in the host's states that it folds nearby, as a random alloy wouldn't. So the slope is divided by that which the same mixture of up to 14 of the nearest would have in the rigid bands. The Fermi level and the edges keep the array's repulsion between those states, except among nearly level ones, whose mean is taken. The optical mass is ne²/ε₀ωp², with ωp unscreened, so a measured plasma edge lies lower by about √ε∞. It has no enhancement by phonons. None of these functionals has the carriers' dynamical screening, which narrows a real doped crystal's gap, and only the hybrid has part of their exchange.", "known_error": "The masses missed our check against measured plasma energies: for 10 pairs of host and dopant, HSE06's median error was 32%, and the meta-GGAs' 19 to 34%. In HSE06, Mo in In₂O₃ got no mass, and counts as a miss. P in Ge was within 1%, Sn in In₂O₃ about 10% too light, C in GaAs 45% too heavy, and Nb in SrTiO₃ 65% too light. Two labs' masses for Al in ZnO themselves differ by a factor of 1.8. The rise of the absorption edge, or of the Fermi level over the valence edge, missed our check: for 10 donors in oxides and GaN, HSE06's was always above the measured one, by a median of 0.24 eV, or 82%, and the meta-GGAs' by 0.23 to 0.29 eV. It had the right order in 39 of the 41 pairs of one lab's samples that differ by over 0.05 eV. The gap's narrowing by carriers missed our check: for Si in β-Ga₂O₃ and Zn in GaAs, HSE06 gave only about 12% of that inferred from measurements, and the meta-GGAs about 5%. In our tests on F in ZnO and Al in Si, a cutoff of 620 eV with finer grids moved the meta-GGAs' change of gap, Fermi level and mass by at most 1%. For Al in 54 atoms of Si, a finer k-mesh moved HSE06's by 3%, 1% and under 1%. The array's shape matters. For 147 dopants in two shapes of cell, scaled to one concentration, r²SCAN's change of gap differed by a median of 0.012 eV (28% of it), and for one in ten by over 0.04 eV, or more than its own size. Between two shapes of cell, for 120 donors and acceptors in r²SCAN, the dopant's effect on the Fermi level differed by a median of 0.006 eV (2% of its depth), and for one in ten by over 0.04 eV (9%). Its effect on the mass differed by under 4% of the mass for nine in ten.", "HSE06, a screened hybrid": {"k_mesh": "3×3×3, through Γ", "spin": "It was run without spin.", "outcome": "Each dopant gives 1 free electron to the host's conduction band, or 3.0×10²¹ cm⁻³.", "undoped_gap_eV": 2.223, "gap_change_eV": -0.042, "conduction_edge": {"shift_eV": -0.153, "weight_kept_percent": 94, "on_the_dopant_percent": 9.2}, "valence_edge": {"shift_eV": -0.112, "weight_kept_percent": 91, "on_the_dopant_percent": 3.7}, "free_electrons": {"with_the_dopant": {"fermi_level_above_the_conduction_edge_eV": 0.956, "fermi_level_above_the_valence_edge_eV": 3.137, "optical_mass_in_electron_masses": 0.404, "unscreened_plasma_energy_eV": 3.21}, "undoped_in_a_uniform_background": {"gap_change_eV": -0.108, "fermi_level_above_the_conduction_edge_eV": 1.017, "optical_mass_in_electron_masses": 0.391, "unscreened_plasma_energy_eV": 3.26}, "undoped_with_rigid_bands": {"fermi_level_above_the_conduction_edge_eV": 0.983, "optical_mass_in_electron_masses": 0.402, "unscreened_plasma_energy_eV": 3.22, "states_at_the_fermi_level_per_eV_cm3": 5.4e+21}}, "band_at_the_fermi_surface": {"slope_over_the_undoped_band's": 0.99, "at_each_pair_of_k_points": [0.99, 0.99], "with_only_the_seven_nearest_put_down_to_the_array": 0.99, "with_the_array's_own_slowing": 0.99, "weight_kept_percent": 96, "on_the_dopant_percent": 10.0, "mostly_in_its_shell": "d", "on_the_replaced_atom_when_undoped_percent": 4.7}}, "r²SCAN, a meta-GGA": {"k_mesh": "6×6×6, shifted off Γ", "spin": "It was run without spin.", "outcome": "Each dopant gives 1 free electron to the host's conduction band, or 3.0×10²¹ cm⁻³.", "undoped_gap_eV": 1.72, "gap_change_eV": 0.052, "conduction_edge": {"shift_eV": -0.068, "weight_kept_percent": 93, "on_the_dopant_percent": 9.2}, "valence_edge": {"shift_eV": -0.12, "weight_kept_percent": 91, "on_the_dopant_percent": 3.3}, "free_electrons": {"with_the_dopant": {"fermi_level_above_the_conduction_edge_eV": 0.898, "fermi_level_above_the_valence_edge_eV": 2.67, "optical_mass_in_electron_masses": 0.426, "unscreened_plasma_energy_eV": 3.13}, "undoped_in_a_uniform_background": {"gap_change_eV": -0.027, "fermi_level_above_the_conduction_edge_eV": 0.963, "optical_mass_in_electron_masses": 0.411, "unscreened_plasma_energy_eV": 3.18}, "undoped_with_rigid_bands": {"fermi_level_above_the_conduction_edge_eV": 0.96, "optical_mass_in_electron_masses": 0.412, "unscreened_plasma_energy_eV": 3.18, "states_at_the_fermi_level_per_eV_cm3": 5.6e+21}, "rigid_bands'_change_with_spin_orbit_coupling": {"fermi_level's_depth_eV": 0.0, "optical_mass_percent": 0}}, "band_at_the_fermi_surface": {"slope_over_the_undoped_band's": 0.97, "at_each_pair_of_k_points": [0.97, 0.97], "with_only_the_seven_nearest_put_down_to_the_array": 0.96, "with_the_array's_own_slowing": 0.96, "weight_kept_percent": 96, "on_the_dopant_percent": 10.0, "mostly_in_its_shell": "d", "on_the_replaced_atom_when_undoped_percent": 4.7}}, "TASK, a meta-GGA made for band gaps": {"k_mesh": "6×6×6, shifted off Γ", "spin": "It was run without spin.", "outcome": "Each dopant gives 1 free electron to the host's conduction band, or 3.0×10²¹ cm⁻³.", "undoped_gap_eV": 1.99, "gap_change_eV": 0.005, "conduction_edge": {"shift_eV": -0.113, "weight_kept_percent": 93, "on_the_dopant_percent": 9.4}, "valence_edge": {"shift_eV": -0.118, "weight_kept_percent": 91, "on_the_dopant_percent": 3.3}, "free_electrons": {"with_the_dopant": {"fermi_level_above_the_conduction_edge_eV": 0.97, "fermi_level_above_the_valence_edge_eV": 2.964, "optical_mass_in_electron_masses": 0.396, "unscreened_plasma_energy_eV": 3.24}, "undoped_in_a_uniform_background": {"gap_change_eV": -0.087, "fermi_level_above_the_conduction_edge_eV": 1.04, "optical_mass_in_electron_masses": 0.381, "unscreened_plasma_energy_eV": 3.31}, "undoped_with_rigid_bands": {"fermi_level_above_the_conduction_edge_eV": 1.031, "optical_mass_in_electron_masses": 0.385, "unscreened_plasma_energy_eV": 3.29, "states_at_the_fermi_level_per_eV_cm3": 5.2e+21}}, "band_at_the_fermi_surface": {"slope_over_the_undoped_band's": 0.97, "at_each_pair_of_k_points": [0.97, 0.97], "with_only_the_seven_nearest_put_down_to_the_array": 0.97, "with_the_array's_own_slowing": 0.97, "weight_kept_percent": 96, "on_the_dopant_percent": 10.0, "mostly_in_its_shell": "d", "on_the_replaced_atom_when_undoped_percent": 4.7}}, "LAK, a meta-GGA made for gaps and bonding": {"k_mesh": "6×6×6, shifted off Γ", "spin": "It was run without spin.", "outcome": "Each dopant gives 1 free electron to the host's conduction band, or 3.0×10²¹ cm⁻³.", "undoped_gap_eV": 2.134, "gap_change_eV": -0.05, "conduction_edge": {"shift_eV": -0.15, "weight_kept_percent": 94, "on_the_dopant_percent": 9.2}, "valence_edge": {"shift_eV": -0.101, "weight_kept_percent": 91, "on_the_dopant_percent": 3.6}, "free_electrons": {"with_the_dopant": {"fermi_level_above_the_conduction_edge_eV": 0.895, "fermi_level_above_the_valence_edge_eV": 2.979, "optical_mass_in_electron_masses": 0.426, "unscreened_plasma_energy_eV": 3.13}, "undoped_in_a_uniform_background": {"gap_change_eV": -0.103, "fermi_level_above_the_conduction_edge_eV": 0.952, "optical_mass_in_electron_masses": 0.413, "unscreened_plasma_energy_eV": 3.18}, "undoped_with_rigid_bands": {"fermi_level_above_the_conduction_edge_eV": 0.94, "optical_mass_in_electron_masses": 0.418, "unscreened_plasma_energy_eV": 3.16, "states_at_the_fermi_level_per_eV_cm3": 5.6e+21}}, "band_at_the_fermi_surface": {"slope_over_the_undoped_band's": 0.98, "at_each_pair_of_k_points": [0.98, 0.98], "with_only_the_seven_nearest_put_down_to_the_array": 0.98, "with_the_array's_own_slowing": 0.97, "weight_kept_percent": 96, "on_the_dopant_percent": 10.0, "mostly_in_its_shell": "d", "on_the_replaced_atom_when_undoped_percent": 4.8}}, "agreement": "The methods agree on the number of free carriers. At the undoped lattice the gap narrows in HSE06 and LAK, and widens in r²SCAN, and changes by no more than 0.01 eV in TASK. Against the rigid bands', the optical mass changes by no more than 8% in HSE06, r²SCAN, TASK and LAK."}, "run_times": ["PBEsol relaxation of a doped cell in VASP, 6 runs (64 atoms): 138 to 316 s each on 8 vCPUs (AMD EPYC).", "r²SCAN relaxation of a doped cell in VASP (64 atoms): 486 s on 16 vCPUs (AMD EPYC).", "r²SCAN relaxation of a doped cell in VASP (64 atoms): 961 s on 32 vCPUs (AMD EPYC).", "r²SCAN relaxation of a doped cell in VASP (32 atoms): 260 s on 8 vCPUs (AMD EPYC).", "r²SCAN bands of the doped cell in VASP (32 atoms): 232 s on 8 vCPUs (AMD EPYC).", "r²SCAN stress of the doped cell in VASP (32 atoms): 288 s on 8 vCPUs (AMD EPYC).", "r²SCAN stress of the undoped cell in VASP (32 atoms): 257 s on 8 vCPUs (AMD EPYC).", "r²SCAN bands of the undoped cell in VASP (32 atoms): 164 s on 16 vCPUs (AMD EPYC).", "r²SCAN bands of the undoped cell with carriers in a uniform background in VASP (32 atoms): 321 s on 8 vCPUs (AMD EPYC).", "TASK bands of the doped cell in VASP (32 atoms): 280 s on 8 vCPUs (AMD EPYC).", "TASK bands of the undoped cell in VASP (32 atoms): 177 s on 16 vCPUs (AMD EPYC).", "TASK bands of the undoped cell with carriers in a uniform background in VASP (32 atoms): 172 s on 8 vCPUs (AMD EPYC).", "LAK bands of the doped cell in VASP (32 atoms): 236 s on 8 vCPUs (Intel Xeon).", "LAK bands of the undoped cell in VASP (32 atoms): 144 s on 16 vCPUs (AMD EPYC).", "LAK bands of the undoped cell with carriers in a uniform background in VASP (32 atoms): 347 s on 8 vCPUs (AMD EPYC).", "HSE06 bands of the doped cell in VASP (32 atoms): 675 s on 32 vCPUs (Intel Xeon).", "HSE06 bands of the undoped cell in VASP (32 atoms): 540 s on 32 vCPUs (Intel Xeon).", "HSE06 bands of the undoped cell with carriers in a uniform background in VASP (32 atoms): 483 s on 32 vCPUs (AMD EPYC)."]}